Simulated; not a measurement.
{"formula": "LiYPtGe2", "space_group": "I-4m2", "property": "Bader charges", "method": {"name": "r²SCAN, with Bader's analysis of the density", "program": "our DFT code", "known_error": "In our tests on over 100 crystals, our DFT code's and VASP's mean charges of an element differed by 0.01 e in the median, and by about 0.3 e at most, in perchlorates, where our DFT code's match a calculation with all the electrons."}, "notes": ["A Bader charge is not an oxidation state: in a salt it's usually smaller, and in an alloy it also counts how the atoms share the space.", "Our own script averages the atoms' charges, and gives any maximum of the density on a bond between two like atoms of a non-metal or metalloid to those atoms.", "Electrons between the atoms, as in an electride, count as an atom's unless the density has a maximum there.", "The values leave out spin–orbit coupling."], "structure": {"cell": {"a": 4.057, "c": 10.725}, "sites": [["Li", "2a", 0, 0, 0], ["Y", "2c", 0, 0.5, 0.25], ["Pt", "2b", 0, 0, 0.5], ["Ge", "4f", 0, 0.5, 0.6363]], "relaxed_in": "r²SCAN", "starting_structure": "a calculated one from the Alexandria database"}, "values": {"mean_charges_e": {"Li": 0.85, "Y": 1.72, "Pt": -1.29, "Ge": -0.64}, "mean_basin_volumes_Å3": {"Li": 3.1, "Y": 16.0, "Pt": 25.8, "Ge": 21.7}}, "ground_state": {"method": "r²SCAN", "program": "our DFT code", "energy_above_hull_meV_per_atom": 0, "magnetic_order": "none"}, "run_times": {"this_property": ["Our DFT code, r²SCAN single point with Bader charges (5 atoms, 972 k-points): 33 s on 4 vCPUs (Intel Xeon)."]}}